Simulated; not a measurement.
{"formula": "Ca2MgSi2O7", "space_group": "P-42_1m", "property": "spin–orbit splittings at the band edges", "method": {"name": "r²SCAN with spin–orbit coupling", "program": "dft", "known_error": "In our tests on 11 semiconductors with no atom heavier than tellurium, r²SCAN's split-off energies were typically 5% under the measured ones (in Carrier and Wei, arXiv:cond-mat/0403409), while its gaps are usually too narrow, and its spin splittings have had only one test against measurement (Sakano et al., arXiv:1205.3005)."}, "notes": ["The bands, and so the gap, were made self-consistent with spin–orbit coupling, with no atom moved.", "Coordinates of k are in the reciprocal axes of the conventional cell.", "The remaining notes are on the crystal's structure and ground state.", "The gap in r²SCAN is typically 20 to 30% too narrow, by our tests."], "values": {"r²SCAN_gap_without_the_coupling_eV": 5.23, "r²SCAN_gap_with_the_coupling_eV": 5.23, "valence_top_at": "near k = (0.01, 0, 0.5)", "conduction_bottom_at": "Γ", "valence_spin_splitting_meV": 0, "valence_spin_splitting_coefficient_α_eV_Å": "under 0.05", "conduction_spin_splitting_meV": 0, "conduction_spin_splitting_coefficient_α_eV_Å": "under 0.05"}, "measured": ["Measured: optical gap 7.0 eV (roughly, between 10 K and room temperature, from the excitation spectra of Eu²⁺)."], "structure": {"cell": {"a": 7.821, "c": 4.984}, "sites": [["Ca", "4e", 0.1682, 0.6682, 0.4956], ["Mg", "2a", 0, 0, 0], ["Si", "4e", 0.3591, 0.8591, 0.0689], ["O", "2c", 0, 0.5, 0.8143], ["O", "4e", 0.3582, 0.8582, 0.7477], ["O", "8f", 0.0819, 0.1847, 0.7812]], "relaxed_in": "r²SCAN", "starting_structure": "a calculated one from the Materials Project"}, "ground_state": {"method": "r²SCAN", "program": "dft", "energy_above_hull_meV_per_atom": 21, "magnetic_order": "none"}, "notes_on_the_results": {"notes": ["Without the coupling, neither edge is a threefold level that lies clear of the other bands, so no split-off energy is given.", "Spins at the valence edge: the band's two branches lie within 1 meV of each other. Near Z they have no splitting that is linear in k, or one with a coefficient under 0.05 eV Å.", "Spins at the conduction edge: the band's two branches lie within 1 meV of each other. Near Γ they have no splitting that is linear in k, or one with a coefficient under 0.05 eV Å."]}, "run_times": {"this_property": ["r²SCAN+SOC single point with band energies (24 atoms, 45 k-points, with a search for the band edges): 6.7 min on 16 vCPUs (Intel Xeon)."]}}